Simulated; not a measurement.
{"formula": "YTl3", "space_group": "Pm-3m", "property": "electric field gradients and quadrupole couplings", "method": {"name": "r²SCAN", "program": "dft", "known_error": "In our tests on 74 crystals, 83 quadrupole couplings of various elements lay typically 10% from the measured ones, and within 25% four times in five, though small ones can be far off."}, "notes": ["The gradients are for atoms at rest. Vzz is the tensor's principal value of largest size.", "Spin–orbit coupling is left out, which can move the gradients at and beside Tl. In our tests it moved some heavy elements' by next to nothing, and Bi's in Bi₂Se₃ by over half.", "We haven't compared a gradient at Tl with measurement, so the known error doesn't cover it."], "caution": "The crystal's structure or ground state is in some doubt; see the notes after the results.", "structure": {"cell": {"a": 4.732}, "sites": [["Y", "1a", 0, 0, 0], ["Tl", "3c", 0, 0.5, 0.5]], "relaxed_in": "r²SCAN", "starting_structure": "a measured one from the Crystallography Open Database"}, "values": {"sites": {"Y": {"Vzz_1e21_V_per_m2": 0.0}, "Tl": {"Vzz_1e21_V_per_m2": 28.7, "asymmetry": 0.0, "Vzz_axis": "along ⟨100⟩"}}}, "ground_state": {"method": "r²SCAN", "program": "dft", "energy_above_hull_meV_per_atom": 0, "magnetic_order": "none"}, "notes_on_the_results": {"notes": ["Among the atoms of Tl, Vzz lies along 3 different directions.", "By Löwdin's projections, Tl's p orbital along the axis of Vzz holds 0.50 electrons, and the two across it 0.69 each on average. These counts move charge from anions to cations, so they compare only between sites with like neighbours, and to about 0.03 electron. In our tests an imbalance of under 0.2 electron followed the gradient poorly.", "The remaining notes are on the crystal's structure and ground state.", "Learned potentials relaxed some other structures of this formula and put them higher, and DFT didn't calculate them, so one may still be lower.", "Spin–orbit coupling takes the ground state's density of states at the Fermi level from 0.49 to 0.60 per eV per atom."]}, "run_times": {"this_property": ["r²SCAN single point with electric field gradients, 2 runs (4 atoms): 7 s (3,456 k-points) and 20 s (9,826 k-points) on 4 vCPUs (AMD EPYC).", "r²SCAN single point (4 atoms, 2,048 k-points): 8 s on 4 vCPUs (AMD EPYC).", "Together these used 2.3 vCPU-minutes."]}}